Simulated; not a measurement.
{"formula": "SrYSi4N7", "space_group": "P6_3mc", "property": "Pockels effect", "method": {"name": "r²SCAN perturbation theory for χ⁽²⁾, the Raman tensors, the Born charges and the vibrations at Γ, in a clamped cell at 0 K and at low optical frequency", "program": "The DFT code, with our own scripts for combining those by Veithen, Gonze and Ghosez's formula", "known_error": "In our tests of χ⁽²⁾, from which the electrons' part follows, on 17 crystals with gaps over 1.5 eV in r²SCAN, a main entry was typically 15% from the one measured with infrared light and at worst 3 times it, in NaNO₂, and small entries were far rougher."}, "notes": ["The electrons' response keeps r²SCAN's own gap, which is about 3.5 eV on its k-mesh, though a mesh can miss the band edges. The electrons' part of r doesn't rest on the vibrations, and is given for its own best directions.", "The remaining notes are on the crystal's structure and ground state.", "The gap in r²SCAN is typically 20 to 30% too narrow, by our tests."], "values": {"largest_r_pm_per_V": null, "largest_n3r_pm_per_V": null, "largest_n3r_over_the_permittivity_along_the_field_pm_per_V": null, "largest_electrons_part_pm_per_V": 1.1, "refractive_indices_for_light_polarised": {"across c": 2.17, "along c": 2.172}}, "structure": {"cell": {"a": 6.017, "c": 9.812}, "sites": [["Sr", "2b", "1/3", "2/3", 0], ["Y", "2b", "1/3", "2/3", 0.3696], ["Si", "2a", 0, 0, 0.4463], ["Si", "6c", 0.1738, 0.8262, 0.6791], ["N", "2a", 0, 0, 0.2556], ["N", "6c", 0.1527, 0.8473, 0.5065], ["N", "6c", 0.4882, 0.5118, 0.7309]], "relaxed_in": "r²SCAN", "starting_structure": "a calculated one from the Materials Project"}, "ground_state": {"method": "r²SCAN", "program": "dft", "energy_above_hull_meV_per_atom": 0, "magnetic_order": "none"}, "notes_on_the_results": {"notes": ["No r is given. A vibration at Γ is imaginary, at 56i cm⁻¹, so in r²SCAN the crystal would distort, unless zero-point motion or heat holds it. The ions' response is given only at a minimum. That vibration's kinetic energy is 85% N and 15% Si. Moving the atoms along the vibration at 56i cm⁻¹ would lower the space group to P31c."]}, "run_times": {"this_property": ["r²SCAN DFPT Raman tensors and χ⁽²⁾ with their ground state (26 atoms, 18 k-points, 144-point k-mesh for the density and further k-points of its own for the field's response): 70 s on 16 vCPUs (AMD EPYC).", "r²SCAN DFPT Γ-point phonons, permittivity and Born charges with their ground state (26 atoms, 48 k-points, further k-points of its own for the field's response): 66 s on 16 vCPUs (AMD EPYC).", "Together these used 36 vCPU-minutes."]}}